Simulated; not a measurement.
{"material": "Fm-3m Th(111) on P6₃/mcm Sc₅Si₃(0001)", "family": "joints between two conductors", "design": {"substrate": "Sc5Si3", "film": "Th", "fit": 1}, "method": "One abrupt interface between two stoichiometric slabs in vacuum, at 0 K, with the film strained to the substrate. Indices are on the axes of each space group's standard setting. Each crystal was relaxed beforehand in r²SCAN+rVV10 in VASP. The learned potential PET-MAD ranked its faces and endings, and with D3 chose the arrangement, and but for magnetic metals and some other magnets set the film's thinning and inner displacements and each slab's far face, which DFT holds as they are. r²SCAN+rVV10 in our DFT code (PAW, 480 eV, dipole correction) relaxed up to 6 Å on each side of the interface, and the same atoms of each slab alone, for up to three pairs of endings. The values are those of the pair with the highest work of separation less the cost of its two cuts, which is the potential's less what the bare slabs gain in DFT.", "check_against_measurements": {"summary": "The works were compared with published values for 30 pairs. The 6 pairs of solid elements, whose values rest on estimated surface energies, were 0.27 J/m² off (root mean square), but the 24 of a metal on a carbide, nitride or boride, mostly measured as liquid drops and then raised by 28% (the median by which the solid metals' calculated surface energies exceed their liquids' measured surface tensions), were 1.3 J/m² too high on average, and their differences hardly beat predicting none (1.15 against 1.26 J/m²). The work functions of 41 faces, nearly all of elements, were 0.31 eV off, and 0.11 eV too low on average. Works between other compounds, and the distance, are unchecked. About a fifth of the library was added after this comparison: most of its magnets, ordered alloys and semimetals, every crystal of over 24 atoms, and those with Pr, Nd or a noble gas.", "properties": {"work of separation": {"bar": "missed, with an error in a change of 1.18 J/m², against a bar of 0.45 and 1.44 for predicting no change", "least_change_taken_as_resolved": "1.45 J/m²"}, "contact potential": {"bar": "missed, with an error in a change of 0.41 eV, against a bar of 0.30 and 0.82 for predicting no change", "least_change_taken_as_resolved": "0.45 eV"}}}, "warnings": ["Nothing tests how far the two crystals would react in time, or whether this interface could be grown. Other faces, endings or oxygen contents can give very different values."], "caution": "Some of these results are doubtful; see the notes after them.", "substrate": {"formula": "Sc5Si3", "space_group": "P6_3/mcm", "lattice_lengths_A": [7.882, 7.882, 5.826], "face": "(0001)", "cells_in_the_ending": 1, "outer_planes_before_relaxing": "Sc₃Si₃, Sc₂ at 1.5 Å, Sc₃Si₃ at 2.9 Å", "on_the_relaxed_bare_face": "each element's outermost atom lies at a depth of 0.0 Å for Si and 0.0 Å for Sc", "bare_work_function_eV": 4.22}, "film": {"formula": "Th", "space_group": "Fm-3m", "lattice_lengths_A": [5.022, 5.022, 5.022], "face": "(111)", "cells_in_the_ending": 1, "outer_planes_before_relaxing": "Th, Th at 2.9 Å", "note": "The lattice lengths are the unstrained crystal's, and the bare levels the strained film's.", "bare_work_function_eV": 3.86}, "fit": "16 cells of Th(111) on 3 of Sc₅Si₃(0001), with [1-10] along [1-100], in 161.4 Å² and 160 atoms; the film is strained by −3.9% and −3.9% in the plane and +2.4% along its normal", "values": {"work_of_separation_J_per_m2": 2.36, "shortest_distance_across_A": 2.95, "contact_potential_eV": -0.36}, "standard_errors": {}, "definitions": {"work_of_separation_J_per_m2": "The energy to part the interface into two relaxed slabs, with the film still strained.", "shortest_distance_across_A": "The shortest distance between an atom of the substrate and one of the film.", "contact_potential_eV": "The film's work function less the substrate's, on the bare faces that join."}, "search": ["the learned potential PET-MAD, with D3's dispersion, relaxed 48 placings of 3 pairs of endings, and has a work of separation of 2.37 J/m² for this one", "Sc₅Si₃ ends, before relaxing and in one cell of its face, in Sc₃Si₃, Sc₂ at 1.5 Å, Sc₃Si₃ at 2.9 Å"], "other_endings": ["in the same DFT with Sc₅Si₃ ending in Sc, Sc₃Si₃ at 1.5 Å, Sc₂ at 2.9 Å (the cut goes through a plane of Sc₂, and leaves it partly filled, with Sc), which ranks 0.33 J/m² behind: contact potential +1.13 eV and work of separation 2.01 J/m², with a bare work function of 2.73 eV for Sc₅Si₃ and Th–Sc nearest across (its joined cell's furthest atom, of Th, moved 1.28 Å; less sure, for a rearranged joined cell and a rearranged bare slab)", "in the same DFT with Sc₅Si₃ ending in Sc₂, Sc₃Si₃ at 1.5 Å, Sc₂ at 2.9 Å, which ranks 0.36 J/m² behind: contact potential +1.38 eV and work of separation 1.99 J/m², with a bare work function of 2.47 eV for Sc₅Si₃ and Th–Sc nearest across (its joined cell's furthest atom, of Th, moved 0.84 Å; less sure, for a rearranged bare slab)"], "bonding": "shortest distance across 2.95 Å (Th–Si, the film's atom first); contacts within 1.17 times their covalent radii and 0.7 Å of both atoms' shortest: Th–Si 13.6 per nm² at 2.95–3.61 Å, Th–Sc 11.8 per nm² at 3.15–3.65 Å", "structure": {"cell_A": [[0.0, 13.653, 0.0], [-11.823, -6.826, 0.0], [0.0, 0.0, 34.56]], "symbols": "Sc Sc Sc Sc Sc Si Si Si Sc Sc Sc Sc Sc Si Si Si Sc Sc Sc Sc Sc Si Si Si Sc Sc Sc Sc Sc Si Si Si Sc Sc Sc Sc Sc Si Si Si Sc Sc Sc Sc Sc Si Si Si Sc Sc Sc Sc Sc Si Si Si Sc Sc Sc Sc Sc Si Si Si Sc Sc Sc Sc Sc Si Si Si Sc Sc Sc Sc Sc Si Si Si Sc Sc Sc Sc Sc Si Si Si Sc Sc Sc Sc Sc Si Si Si Th Th Th Th Th Th Th Th Th Th Th Th Th Th Th Th Th Th Th Th Th Th Th Th Th Th Th Th Th Th Th Th Th Th Th Th Th Th Th Th Th Th Th Th Th Th Th Th Th Th Th Th Th Th Th Th Th Th Th Th Th Th Th Th", "substrate_atoms": 96, "positions_from_the_learned_potential_A": [[-7.88, 4.56, 6.6], [-3.94, 2.28, 6.6], [-0.96, 1.67, 8.21], [-9.89, 6.83, 8.2], [-4.9, 5.15, 8.2], [-10.24, 4.09, 7.93], [-3.15, 0.0, 7.94], [-6.3, 2.74, 7.94], [-3.94, 2.28, 9.47], [-7.88, 4.55, 9.47], [-10.86, 5.16, 10.97], [-5.86, 6.83, 10.97], [-6.92, 1.67, 10.97], [-9.43, 2.68, 10.92], [-4.79, 0.0, 10.92], [-5.48, 4.15, 10.92], [-7.9, 4.56, 12.41], [-3.94, 2.3, 12.39], [-0.94, 1.63, 13.72], [-9.89, 6.85, 13.8], [-4.89, 5.13, 13.82], [-10.29, 4.17, 13.85], [-3.13, 0.01, 13.8], [-6.36, 2.69, 13.78], [-4.09, 2.3, 15.38], [-7.91, 4.57, 15.49], [-10.94, 5.31, 16.45], [-5.82, 6.78, 16.54], [-6.99, 1.54, 16.39], [-9.47, 2.74, 16.77], [-4.82, -0.1, 16.45], [-5.63, 4.02, 16.94], [-11.82, -2.27, 6.6], [-7.88, -4.55, 6.6], [-4.9, 8.5, 8.21], [-2.01, 6.83, 8.2], [-8.85, -1.67, 8.2], [-2.36, 4.09, 7.93], [-7.1, 6.83, 7.94], [-10.24, -4.09, 7.94], [-7.88, -4.55, 9.47], [-11.82, -2.28, 9.47], [-2.98, 5.16, 10.97], [-9.81, 0.0, 10.97], [-10.86, -5.16, 10.97], [-1.54, 2.68, 10.92], [-8.73, 6.83, 10.92], [-9.42, -2.67, 10.92], [-0.03, 4.56, 12.39], [-7.88, 9.07, 12.35], [-4.88, 8.45, 13.79], [-1.99, 6.8, 13.85], [-8.83, -1.66, 13.71], [-2.36, 4.09, 14.0], [-7.02, 6.79, 13.82], [-10.26, -4.12, 13.79], [-7.83, 9.06, 15.24], [-11.76, -2.17, 15.37], [-2.96, 5.13, 16.67], [-9.68, -0.01, 16.38], [-10.91, -5.04, 16.44], [-1.59, 2.73, 16.14], [-8.78, 6.95, 16.72], [-9.32, -2.71, 16.45], [-3.94, -2.27, 6.6], [-11.82, 2.28, 6.6], [-8.84, 1.67, 8.21], [-5.95, -0.0, 8.2], [-0.96, 11.98, 8.2], [-6.3, -2.73, 7.93], [-11.04, 0.0, 7.94], [-2.36, 9.56, 7.94], [-11.82, 2.28, 9.47], [-3.94, 11.38, 9.47], [-6.92, -1.67, 10.97], [-1.92, 0.0, 10.97], [-2.98, 8.5, 10.97], [-5.48, 9.5, 10.92], [-0.85, 6.83, 10.92], [-1.54, 10.98, 10.92], [-3.92, 11.36, 12.35], [-11.82, 2.29, 12.41], [-8.87, 1.71, 13.76], [-5.97, -0.01, 13.71], [-0.99, 11.99, 13.8], [-6.31, -2.71, 13.7], [-10.97, 0.03, 13.78], [-2.37, 9.48, 13.82], [-0.01, 9.15, 15.5], [-3.92, 11.31, 15.24], [-6.87, -1.75, 16.31], [-2.01, 0.1, 16.44], [-2.95, 8.44, 16.56], [-5.46, 9.45, 16.61], [-0.69, 6.86, 16.86], [-1.63, 11.08, 16.75], [-7.06, 3.56, 27.96], [-8.05, 5.25, 25.15], [-9.52, 6.14, 22.29], [-10.45, 4.4, 19.36], [-7.06, 6.98, 27.96], [-8.05, 8.66, 25.15], [-9.51, -4.05, 22.11], [-10.48, -5.86, 19.45], [-7.06, -3.26, 27.96], [-8.05, -1.58, 25.15], [-9.52, -0.7, 22.17], [-10.74, -2.19, 18.99], [-7.06, 0.15, 27.96], [-8.05, 1.84, 25.15], [-9.53, 2.72, 22.24], [-10.52, 1.1, 19.22], [-4.11, 5.27, 27.96], [-5.1, 6.96, 25.15], [-6.62, 7.85, 22.19], [-7.49, 6.04, 19.29], [-4.11, 8.68, 27.96], [-5.1, 10.37, 25.15], [-6.54, -2.47, 22.02], [-7.72, -4.21, 18.66], [-4.11, -1.56, 27.96], [-5.1, 0.13, 25.15], [-6.56, 0.99, 22.2], [-7.48, -0.73, 19.26], [-4.11, 1.86, 27.96], [-5.1, 3.54, 25.15], [-6.59, 4.39, 22.28], [-7.56, 2.77, 19.26], [-1.15, 6.98, 27.96], [-2.14, 8.66, 25.15], [-3.59, 9.62, 22.22], [-4.69, 8.12, 19.45], [-1.15, 10.39, 27.96], [-2.14, 12.08, 25.15], [-3.68, -0.69, 22.07], [-4.34, -2.25, 18.66], [-1.15, 0.15, 27.96], [-2.14, 1.84, 25.15], [-3.59, 2.7, 22.19], [-4.59, 1.39, 18.97], [-1.15, 3.56, 27.96], [-2.14, 5.25, 25.15], [-3.64, 6.23, 22.38], [-4.53, 4.71, 19.64], [-10.02, 1.86, 27.96], [-11.01, 3.54, 25.15], [-0.65, 11.27, 22.3], [-1.55, 9.53, 19.36], [-10.02, 5.27, 27.96], [-11.01, 6.96, 25.15], [-0.66, 1.03, 22.31], [-1.54, -0.68, 19.46], [-10.02, -4.97, 27.96], [-11.01, -3.28, 25.15], [-0.66, 4.4, 22.19], [-1.6, 2.75, 19.12], [-10.02, -1.56, 27.96], [-11.01, 0.13, 25.15], [-0.61, 7.86, 22.3], [-1.78, 6.28, 19.61]], "relaxed_positions_A": [[-7.88, 4.56, 6.6], [-3.94, 2.28, 6.6], [-0.96, 1.67, 8.21], [-9.89, 6.83, 8.2], [-4.9, 5.15, 8.2], [-10.24, 4.09, 7.93], [-3.15, 0.0, 7.94], [-6.3, 2.74, 7.94], [-3.94, 2.28, 9.47], [-7.88, 4.55, 9.47], [-10.86, 5.16, 10.97], [-5.86, 6.83, 10.97], [-6.92, 1.67, 10.97], [-9.43, 2.68, 10.92], [-4.79, 0.0, 10.92], [-5.48, 4.15, 10.92], [-7.91, 4.56, 12.41], [-3.93, 2.31, 12.41], [-0.96, 1.66, 13.76], [-9.9, 6.86, 13.8], [-4.9, 5.13, 13.8], [-10.29, 4.18, 13.89], [-3.16, 0.01, 13.86], [-6.36, 2.7, 13.82], [-4.11, 2.32, 15.42], [-7.95, 4.56, 15.5], [-10.97, 5.36, 16.51], [-5.84, 6.77, 16.54], [-6.99, 1.55, 16.42], [-9.47, 2.75, 16.92], [-4.81, -0.1, 16.45], [-5.69, 4.05, 16.94], [-11.82, -2.27, 6.6], [-7.88, -4.55, 6.6], [-4.9, 8.5, 8.21], [-2.01, 6.83, 8.2], [-8.85, -1.67, 8.2], [-2.36, 4.09, 7.93], [-7.1, 6.83, 7.94], [-10.24, -4.09, 7.94], [-7.88, -4.55, 9.47], [-11.82, -2.28, 9.47], [-2.98, 5.16, 10.97], [-9.81, 0.0, 10.97], [-10.86, -5.16, 10.97], [-1.54, 2.68, 10.92], [-8.73, 6.83, 10.92], [-9.42, -2.67, 10.92], [-0.04, 4.56, 12.41], [-7.89, 9.07, 12.36], [-4.89, 8.47, 13.78], [-1.99, 6.82, 13.84], [-8.82, -1.66, 13.73], [-2.36, 4.09, 14.02], [-7.04, 6.79, 13.84], [-10.26, -4.09, 13.84], [-7.83, 9.05, 15.25], [-11.76, -2.15, 15.41], [-2.98, 5.15, 16.67], [-9.69, -0.0, 16.41], [-10.93, -5.0, 16.49], [-1.61, 2.78, 16.26], [-8.79, 6.96, 16.81], [-9.32, -2.7, 16.48], [-3.94, -2.27, 6.6], [-11.82, 2.28, 6.6], [-8.84, 1.67, 8.21], [-5.95, -0.0, 8.2], [-0.96, 11.98, 8.2], [-6.3, -2.73, 7.93], [-11.04, 0.0, 7.94], [-2.36, 9.56, 7.94], [-11.82, 2.28, 9.47], [-3.94, 11.38, 9.47], [-6.92, -1.67, 10.97], [-1.92, 0.0, 10.97], [-2.98, 8.5, 10.97], [-5.48, 9.5, 10.92], [-0.85, 6.83, 10.92], [-1.54, 10.98, 10.92], [-3.91, 11.37, 12.36], [-11.81, 2.3, 12.41], [-8.87, 1.7, 13.73], [-5.98, -0.01, 13.73], [-0.99, 12.01, 13.8], [-6.31, -2.72, 13.72], [-10.98, 0.03, 13.82], [-2.36, 9.49, 13.84], [0.02, 9.19, 15.5], [-3.91, 11.3, 15.26], [-6.85, -1.78, 16.36], [-2.02, 0.13, 16.5], [-2.93, 8.46, 16.55], [-5.45, 9.43, 16.62], [-0.69, 6.92, 16.85], [-1.62, 11.08, 16.85], [-7.55, 2.8, 28.12], [-8.54, 4.48, 25.31], [-9.42, 6.16, 22.42], [-10.43, 4.33, 19.49], [-7.55, 6.21, 28.12], [-8.54, 7.9, 25.31], [-9.4, -4.02, 22.26], [-10.47, -5.87, 19.49], [-7.55, -4.03, 28.12], [-8.54, -2.34, 25.31], [-9.49, -0.67, 22.32], [-10.58, -2.35, 19.13], [-7.55, -0.61, 28.12], [-8.54, 1.07, 25.31], [-9.46, 2.76, 22.4], [-10.5, 1.02, 19.29], [-4.59, 4.51, 28.12], [-5.58, 6.19, 25.31], [-6.5, 7.89, 22.28], [-7.5, 6.04, 19.36], [-4.59, 7.92, 28.12], [-5.58, 9.6, 25.31], [-6.47, -2.42, 22.08], [-7.67, -4.29, 18.69], [-4.59, -2.32, 28.12], [-5.58, -0.64, 25.31], [-6.49, 1.01, 22.33], [-7.55, -0.65, 19.28], [-4.59, 1.09, 28.12], [-5.58, 2.78, 25.31], [-6.52, 4.44, 22.44], [-7.51, 2.69, 19.38], [-1.64, 6.21, 28.12], [-2.63, 7.9, 25.31], [-3.59, 9.63, 22.32], [-4.6, 7.97, 19.38], [-1.64, 9.63, 28.12], [-2.63, 11.31, 25.31], [-3.59, -0.68, 22.23], [-4.31, -2.32, 18.69], [-1.64, -0.61, 28.12], [-2.63, 1.07, 25.31], [-3.54, 2.69, 22.34], [-4.57, 1.16, 19.11], [-1.64, 2.8, 28.12], [-2.63, 4.48, 25.31], [-3.51, 6.2, 22.52], [-4.52, 4.54, 19.62], [-10.5, 1.09, 28.12], [-11.5, 2.78, 25.31], [-0.58, 11.26, 22.44], [-1.58, 9.52, 19.46], [-10.5, 4.51, 28.12], [-11.5, 6.19, 25.31], [-0.59, 1.08, 22.44], [-1.52, -0.73, 19.49], [-10.5, -5.73, 28.12], [-11.5, -4.05, 25.31], [-0.6, 4.42, 22.32], [-1.59, 2.67, 19.22], [-10.5, -2.32, 28.12], [-11.5, -0.64, 25.31], [-0.55, 7.88, 22.42], [-1.7, 6.18, 19.54]], "largest_force_eV_per_A": 0.318}, "notes_on_the_results": {"warnings": ["Alone, the slab of Th has rearranged, moving an atom of Th by 1.6 Å. Its bare levels are that slab's, and the work is measured against it.", "Relaxation hadn't settled in the joined cell (0.32 eV/Å)."]}, "run_times": ["structure search with the learned potential PET-MAD and D3 (160 atoms): 544 s on 16 vCPUs (AMD EPYC).", "r²SCAN+rVV10 relaxation of a slab in our DFT code, 4 runs (64 to 160 atoms): 397 to 4,864 s each on 16 vCPUs (AMD EPYC, Intel Xeon).", "r²SCAN+rVV10 single point of a slab in our DFT code (160 atoms): 2,091 s on 60 vCPUs (Intel Xeon).", "r²SCAN+rVV10 relaxation of a slab in our DFT code, 7 runs (96 to 160 atoms): 182 to 3,777 s each on 16 vCPUs (Intel Xeon).", "r²SCAN+rVV10 single point of a slab in our DFT code, 3 runs (96 atoms): 145 to 347 s each on 16 vCPUs (AMD EPYC, Intel Xeon).", "r²SCAN+rVV10 single point of a slab in our DFT code (64 atoms): 897 s on 16 vCPUs (Intel Xeon).", "r²SCAN+rVV10 single point of a slab in our DFT code, 2 runs (160 atoms): 348 to 515 s each on 60 vCPUs (AMD EPYC, Intel Xeon)."]}